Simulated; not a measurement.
{"formula": "CsCoCrF6", "space_group": "C2/m", "property": "Bader charges", "method": {"name": "r²SCAN+U (U = 2.3 eV on Co and 1 eV on Cr), with Bader's analysis of the density", "program": "our DFT code", "known_error": "In our tests on over 100 crystals, our DFT code's and VASP's mean charges of an element differed by 0.01 e in the median, and by about 0.3 e at most, in perchlorates, where our DFT code's match a calculation with all the electrons."}, "notes": ["Sites are numbered by element in the order of the structure's list, and are given only where an element's atoms differ by 0.05 e or more.", "A Bader charge is not an oxidation state: in a salt it's usually smaller, and in an alloy it also counts how the atoms share the space.", "Our own script averages the atoms' charges, and gives any maximum of the density on a bond between two like atoms of a non-metal or metalloid to those atoms.", "The remaining notes are on the crystal's structure and ground state.", "In our tests on five chlorides and bromides, the gap in r²SCAN with a U was up to 1.5 eV too narrow. We have tested no fluoride, whose gap may be several eV too narrow.", "r²SCAN+U can choose the wrong magnetic order, or give one to a crystal that really has none.", "With a U, an order of the d orbitals can distort a crystal far more than it really does."], "caution": "The crystal's structure or ground state is in some doubt; see the notes after the results.", "structure": {"cell": {"a": 12.723, "b": 7.327, "c": 7.307, "beta": 124.87}, "sites": [["Cs", "4i", 0.3793, 0, 0.6327], ["Co", "4e", 0.25, 0.25, 0], ["Cr", "2a", 0, 0, 0], ["Cr", "2c", 0, 0, 0.5], ["F", "4i", 0.0598, 0, 0.3095], ["F", "4i", 0.3262, 0, 0.0708], ["F", "8j", 0.1223, 0.1858, 0.0756], ["F", "8j", 0.1223, 0.1859, 0.6688]], "relaxed_in": "r²SCAN+U (U = 2.3 eV on Co and 1 eV on Cr)", "starting_structure": "a calculated one from the Materials Project"}, "values": {"mean_charges_e": {"Cs": 0.95, "Co": 1.57, "Cr": 2.07, "F": -0.76}, "charges_of_unlike_sites_e": {"F1": -0.74, "F2": -0.8, "F3": -0.76, "F4": -0.76}, "mean_basin_volumes_Å3": {"Cs": 37.6, "Co": 9.1, "Cr": 7.4, "F": 14.3}}, "ground_state": {"method": "r²SCAN+U", "program": "our DFT code", "energy_above_hull_meV_per_atom": 0, "magnetic_order": "ferrimagnetic"}, "notes_on_the_results": {"notes": ["The remaining notes are on the crystal's structure and ground state.", "The crystal's relaxation began in space group Imma with 18 atoms in the primitive cell, and didn't keep that symmetry.", "In rougher runs, whose k-points may differ, another magnetic order lies only 2.2 meV per Co or Cr atom above the one that is given, and has a gap in r²SCAN+U that is about 0.4 eV wider."]}, "run_times": {"this_property": ["Our DFT code, r²SCAN+U single point with Bader charges (18 atoms, 144 k-points, spin-polarised): 62 s on 16 vCPUs (Intel Xeon)."]}}